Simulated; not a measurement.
{"formula": "BaAg2Bi2", "space_group": "P2_1/m", "property": "Bader charges", "method": {"name": "r²SCAN+rVV10, with Bader's analysis of the density", "program": "our DFT code", "known_error": "In our tests on over 100 crystals, our DFT code's and VASP's mean charges of an element differed by 0.01 e in the median, and by about 0.3 e at most, in perchlorates, where our DFT code's match a calculation with all the electrons."}, "notes": ["Sites are numbered by element in the order of the structure's list, and are given only where an element's atoms differ by 0.05 e or more.", "A Bader charge is not an oxidation state: in a salt it's usually smaller, and in an alloy it also counts how the atoms share the space.", "Our own script averages the atoms' charges, and gives any maximum of the density on a bond between two like atoms of a non-metal or metalloid to those atoms.", "Electrons between the atoms, as in an electride, count as an atom's unless the density has a maximum there.", "The values leave out spin–orbit coupling."], "values": {"mean_charges_e": {"Ba": 1.31, "Ag": -0.28, "Bi": -0.38}, "charges_of_unlike_sites_e": {"Ag1": -0.36, "Ag2": -0.2, "Bi1": -0.54, "Bi2": -0.22}, "mean_basin_volumes_Å3": {"Ba": 29.0, "Ag": 23.8, "Bi": 33.5}}, "structure": {"cell": {"a": 4.934, "b": 4.851, "c": 12.009, "beta": 90.77}, "sites": [["Ba", "2e", 0.2362, 0.25, 0.239], ["Ag", "2e", 0.2496, 0.25, 0.6387], ["Ag", "2e", 0.8059, 0.25, 1.0005], ["Bi", "2e", 0.2943, 0.25, 0.8705], ["Bi", "2e", 0.7476, 0.25, 0.5008]], "relaxed_in": "r²SCAN+rVV10", "starting_structure": "a calculated one from the Open Quantum Materials Database"}, "ground_state": {"method": "r²SCAN+rVV10", "program": "our DFT code", "energy_above_hull_meV_per_atom": 17, "magnetic_order": "none"}, "run_times": {"this_property": ["Our DFT code, r²SCAN+rVV10 single point with Bader charges (10 atoms, 294 k-points): 21 s on 16 vCPUs (AMD EPYC)."]}}